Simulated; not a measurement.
{"formula": "La4SeS3", "space_group": "Pm-3m", "property": "relaxed structure and formation energy", "method": {"name": "r²SCAN+rVV10", "program": "dft"}, "notes": ["A learned potential took the relaxation's first steps, and DFT finished it. No distortion of lower symmetry was looked for, except any that an order of spins or orbitals brings, so the crystal may be unstable against one.", "The hull is built from a list of measured and predicted phases of these elements, in the same method. Most of those were relaxed by a learned potential and then loosely by DFT, which in a few left the potential's cell as it was.", "The states at the Fermi level are averaged over about 0.1 eV.", "A label such as La1 counts that element's sites, in the structure's order.", "The formation energy is relative to double hcp La, trigonal Se and orthorhombic S₈."], "structure": {"cell": {"a": 5.925}, "sites": [["La", "1a", 0, 0, 0], ["La", "3c", 0, 0.5, 0.5], ["Se", "1b", 0.5, 0.5, 0.5], ["S", "3d", 0.5, 0, 0]], "relaxed_in": "r²SCAN+rVV10", "before_relaxation": {"source": "a calculated one from the Alexandria database", "space_group": "Pm-3m", "cell": {"a": 5.941}, "sites": [["La", "1a", 0, 0, 0], ["La", "3c", 0, 0.5, 0.5], ["Se", "1b", 0.5, 0.5, 0.5], ["S", "3d", 0.5, 0, 0]]}}, "values": {"formation_energy_eV_per_atom": -2.401, "energy_above_hull_meV_per_atom": 17, "cohesive_energy_eV_per_atom": 6.01, "band_gap_eV": 0.0, "states_at_fermi_level_per_eV_per_atom": 0.58, "unenhanced_sommerfeld_coefficient_mJ_per_K2_per_mol_of_atoms": 1.37, "density_g_per_cm3": 5.84, "volume_Å3_per_atom": 25.99, "magnetic_order": "none", "dimensions_of_bonding": 3, "is_polar": false, "nearest_neighbours_Å": {"La–S": 2.96, "La–Se": 2.96}, "neighbours": {"La1": "6 S at 2.96 Å [LaS₆ octahedron]", "La2": "2 Se at 2.96 Å and 4 S at 2.96 Å [LaSe₂S₄ octahedron]", "Se": "6 La at 2.96 Å", "S": "6 La at 2.96 Å"}, "lowest_mixture_of_other_formulas": [{"formula": "LaS", "space_group": "Fm-3m", "share_of_atoms": 0.75, "formation_energy_eV_per_atom": -2.466, "structure_is_from": "the Materials Project"}, {"formula": "LaSe", "space_group": "Fm-3m", "share_of_atoms": 0.25, "formation_energy_eV_per_atom": -2.274, "structure_is_from": "the Materials Project"}], "energy_above_that_mixture_meV_per_atom": 17}, "notes_on_the_results": {"notes": ["Through its 6 S, La1 shares edges with 12 La, and corners with 6 La (La–S–La 180°). Through its 2 Se and 4 S, La2 shares edges with 12 La, and corners with 6 La (La–Se/S–La 180°).", "Another structure of this formula, one from Alexandria in space group Cmmm, lies 13 meV per atom below the crystal. That structure has a formation energy of −2.413 eV per atom and 25.9 Å³ per atom, and is listed with 8 atoms in its primitive cell. On its own mesh of k-points, that structure's gap is zero in r²SCAN+rVV10.", "No lower state came from starting with parallel or opposed spins."], "on_the_method": {"known_error": "On compounds with a large volume per atom in our tests, it missed measured formation enthalpies by 0.06 eV per atom and volumes by 1.7% on average. Its competing phases and elements may have used any of our builds. Put on one zero, their energies agreed within 0.13 meV per atom in nine of ten, but about one magnetic run in fifty ended in another state."}}, "run_times": {"relaxation_and_ground_state": ["The learned potential PET-MAD, first guess at the structure, which DFT may not use (8 atoms): 7 s on 4 vCPUs (Intel Xeon).", "r²SCAN+rVV10 single point, 9 runs (8 atoms): from 8 s (54 k-points, spin-polarised) to 16 s (256 k-points, spin-polarised, light settings) on 4 vCPUs (AMD EPYC), summing to 1.8 min.", "r²SCAN+rVV10 single point, 2 runs (16 atoms, 128 k-points, spin-polarised, light settings): 10 to 11 s each on 16 vCPUs (AMD EPYC).", "r²SCAN+rVV10 relaxation (8 atoms, 256 k-points, 4 steps): 7 s on 4 vCPUs (AMD EPYC).", "r²SCAN+rVV10 single point with band energies (8 atoms, 256 k-points, bands at 72 k-points): 18 s on 4 vCPUs (AMD EPYC).", "Together these used 15 vCPU-minutes."]}}